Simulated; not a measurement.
{"formula": "Ba2NdMoO6", "space_group": "P-1", "property": "a calculation that gave no result", "of": {"calculation": "the phonons' Boltzmann equation", "settings": {"functional": "r2SCAN+U", "temperature": 300, "grain": 100}}, "method": {"name": "the phonons' Boltzmann equation, for the crystal as relaxed in r²SCAN+U (U = 2.7 eV on Mo)", "program": "our DFT code"}, "notes": ["The remaining notes are on the crystal's structure and ground state.", "The crystal's structure is within 0.1 Å of space group C2/m.", "Nd is calculated as trivalent, with its 4f electrons held in the core, so their moment and levels are left out. Its PAW file is pslibrary's, regenerated with an added f projector that was set by agreement with VASP.", "The gap in r²SCAN+U may be too narrow, but a U on Mo or W can also open a gap in a crystal that is really a metal.", "r²SCAN+U can choose the wrong magnetic order, or give one to a crystal that really has none.", "A U can give moments to a compound with one d electron that really has none, as it does the metal SrVO₃, and VO₂, whose ions really pair."], "caution": "Some of these results are doubtful; see the notes after them.", "structure": {"cell": {"a": 6.042, "b": 6.007, "c": 6.081, "alpha": 59.7, "beta": 59.82, "gamma": 88.65}, "sites": [["Ba", "2i", 0.2591, 0.7552, 0.4929], ["Nd", "1a", 0, 0, 0], ["Mo", "1e", 0.5, 0.5, 0], ["O", "2i", 0.2177, 0.6636, 0.055], ["O", "2i", 0.3013, 0.2394, 0.4643], ["O", "2i", 0.3039, 0.2341, -0.0021]], "relaxed_in": "r²SCAN+U (U = 2.7 eV on Mo)", "starting_structure": "a measured one from the Crystallography Open Database"}, "ground_state": {"method": "r²SCAN+U", "program": "our DFT code", "energy_above_hull_meV_per_atom": 4, "magnetic_order_without_4f_moments": "antiferromagnetic"}, "notes_on_the_results": {"notes": ["Those differ slightly, which adds to the error of any difference between the runs, and can by itself fail a check.", "The conductivity isn't settled, since the fitted force constants miss the cubic forces by 32.6%, where the limit is 25%. That is a failure of the fit, which in a magnet or a metal can come of the electrons changing their state as the atoms move."]}, "run_times": {"this_calculation": ["Drawing of randomly displaced supercells: 3 s on 4 vCPUs (AMD EPYC).", "Our DFT code, r²SCAN+U single point, 71 runs (spin-polarised): from 33 s (60 atoms, 2×2×2 k-mesh) to 7.6 min (100 atoms, 2×2×2 k-mesh) on 16 vCPUs (AMD EPYC), summing to 2.0 h.", "Our DFT code, r²SCAN+U single point, with its SCF unconverged (100 atoms, 6 k-points, spin-polarised): 15 min on 16 vCPUs (AMD EPYC).", "Our DFT code, r²SCAN+U single point (100 atoms, 6 k-points, spin-polarised): 27 min on 32 vCPUs (AMD EPYC).", "Our DFT code, r²SCAN+U single point, 2 runs (100 atoms, spin-polarised): 6.0 min (4 k-points) and 8.9 min (6 k-points) on 16 vCPUs (AMD EPYC).", "Our DFT code, PBEsol+U single point, 4 runs (20 atoms, spin-polarised): from 20 s (18 k-points, light settings) to 34 s (36 k-points) on 4 vCPUs (AMD EPYC), summing to 1.7 min.", "Our DFT code, PBEsol+U single point, 2 runs (20 atoms, spin-polarised): 28 s (120 k-points) and 30 s (144 k-points) on 16 vCPUs (AMD EPYC).", "Our DFT code, PBEsol+U search for the lowest filling of the orbitals, 2 runs (20 atoms, 8 k-points, spin-polarised, light settings): 16 to 70 s each on 4 vCPUs (AMD EPYC).", "Our DFT code, PBEsol+U relaxation (20 atoms, 64 k-points, spin-polarised, 9 steps): 2.5 min on 16 vCPUs (AMD EPYC).", "Our DFT code, PBEsol+U single point with band energies, 3 runs (20 atoms, 120 k-points, spin-polarised): from 18 s (bands at 15 k-points) to 54 s (bands at 238 k-points) on 16 vCPUs (AMD EPYC), summing to 97 s.", "Our DFT code, PBEsol+U DFPT permittivity and Born charges with their ground state (20 atoms, 72 k-points, 144-point k-mesh for the field's response in a reduced basis, spin-polarised): 4.8 min on 16 vCPUs (AMD EPYC).", "phono3py, harmonic phonons, after a fit of force constants to given forces (10 atoms, 729 q-points): 2.4 min on 16 vCPUs (AMD EPYC).", "Together these used 58 vCPU-hours."]}}